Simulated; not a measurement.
{"formula": "Rb3TlO3", "space_group": "P2_1/c", "property": "Bader charges", "method": {"name": "r²SCAN, with Bader's analysis of the density", "program": "our DFT code", "known_error": "In our tests on over 100 crystals, our DFT code's and VASP's mean charges of an element differed by 0.01 e in the median, and by about 0.3 e at most, in perchlorates, where our DFT code's match a calculation with all the electrons."}, "notes": ["A Bader charge is not an oxidation state: in a salt it's usually smaller, and in an alloy it also counts how the atoms share the space.", "Our own script averages the atoms' charges, and gives any maximum of the density on a bond between two like atoms of a non-metal or metalloid to those atoms.", "The values leave out spin–orbit coupling.", "The remaining notes are on the crystal's structure and ground state.", "The gap in r²SCAN is typically 20 to 30% too narrow, by our tests."], "values": {"mean_charges_e": {"Rb": 0.82, "Tl": 1.26, "O": -1.24}, "mean_basin_volumes_Å3": {"Rb": 27.1, "Tl": 21.3, "O": 19.3}}, "structure": {"cell": {"a": 7.831, "b": 7.143, "c": 11.49, "beta": 93.61}, "sites": [["Rb", "4e", 0.0574, 0.1306, 0.1552], ["Rb", "4e", 0.3594, 0.1826, 0.9252], ["Rb", "4e", 0.3685, 0.7009, 0.8095], ["Tl", "4e", 0.1658, 0.5937, 0.0698], ["O", "4e", 0.1083, 0.0374, 0.3947], ["O", "4e", 0.2591, 0.6336, 0.5373], ["O", "4e", 0.3089, 0.0682, 0.6956]], "relaxed_in": "r²SCAN", "starting_structure": "a calculated one from the Materials Project"}, "ground_state": {"method": "r²SCAN", "program": "our DFT code", "energy_above_hull_meV_per_atom": 0, "magnetic_order": "none"}, "notes_on_the_results": {"notes": ["The remaining notes are on the crystal's structure and ground state.", "An estimate puts this formula's other structure higher. It rests on a stored DFT result in ABINIT's r²SCAN, shifted by a fit to the scale of our DFT code's r²SCAN. Only the shift depends on a structure that a learned potential relaxed."]}, "run_times": {"this_property": ["Our DFT code, r²SCAN single point with Bader charges (28 atoms, 72 k-points): 20 s on 16 vCPUs (AMD EPYC)."]}}